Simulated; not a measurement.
{"material": "amorphous SiO₂/largely crystalline HfO₂ with an oxide layer of 75% P and 25% Dy", "family": "dipole layers between amorphous silica and largely crystalline hafnia", "design": {"dopant": "Dy", "codopant": "P", "share": 75}, "added_cations_1e14_per_cm2": {"Dy": 1.81, "P": 5.44}, "method": "Learned potentials made this structure. NEP89 quenched the two films, and PET-MAD relaxed them, and then, with every mass set to 25 u, melted the middle of the stack at 5000 K, held it at 3200 K for 4.5 ps, cooled it to 1400 K in 9 ps and then to 100 K, and relaxed it. r²SCAN in our DFT code at 500 eV (PAW, Γ point, dipole correction) then relaxed it for up to 12 steps, towards 0.12 eV/Å. Atoms tagged 0 stayed where the potentials put them, and those tagged 2 moved as one body. The undoped stacks' and crystalline oxides' values were calculated beforehand in our DFT code, with the same PAW files. A threshold shift is the vacuum step of a blank, which is the same stack with a layer of HfO₂, less this stack's. The learned potential is poor for open 4f shells, so it melted Y in place of Dy, and only the DFT relaxation tells the two apart. There Dy is trivalent, with its 4f electrons held in the core, so their levels are left out of the gap. In trials with P alone, no chain of bonds joined the silica to the hafnia in 3 of 16 cells. The shift of such a cell is that of two separate faces with the oxide between them, and not of a bonded gate stack.", "check_against_measurements": "This method missed its check: for six elements, differences between mean shifts were 0.32 V off, where 0.25 was allowed and predicting no change gives 0.44. That supports a large change's direction, and not its size. The other quantities are unchecked. Measured with Dy alone, in other stacks: about −0.25 V from a 1 nm cap, of which an unknown share reached the interface (Van Elshocht et al., Journal of Vacuum Science and Technology B 27, 209, 2009). No measured shift was compared for P.", "limits": "There is no silicon channel, gate metal or fixed charge, and the layer was put at the interface by hand. The potentials have no explicit long-range electrostatics. PET-MAD's energies favour large dipoles more than r²SCAN's do, so it probably exaggerates differences between layers. The slab's free faces can set its gap. The melt's height is fixed by an assumed volume for each oxide, which the added thickness mostly repeats.", "note": "This is one small glass. Its step scatters from glass to glass by 0.6 to 1.2 V, depending on the layer, so only the mean of many is a prediction. A state's shares are as our DFT code divides it among the atoms, and another division would give other shares.", "caution": "Some of these results are doubtful; see the notes after them.", "zero_of_the_shifts": "The blank only adds HfO₂ to HfO₂, which should shift nothing, yet its vacuum step lies 0.26 ± 0.05 V from that of the stack with no layer, for an unknown cause. So the zero of these shifts is unsure by about that much, and those from the blank were mostly more negative than the measured ones.", "threshold_shift_of_all_cells_V": {"mean": -0.463, "standard_error": 0.103, "cells": 126, "mean_from_the_stack_with_no_layer": -0.189}, "r2SCAN": {"vacuum_step_hafnia_less_silica_eV": -0.88, "slab_gap_eV": 4.163, "highest_filled_state_shares": {"Si": 0.0, "O": 0.96, "Hf": 0.04, "Dy": 0.0, "P": 0.0}, "lowest_empty_state_shares": {"Si": 0.0, "O": 0.33, "Hf": 0.67, "Dy": 0.0, "P": 0.01}, "threshold_shift_V": -1.262, "largest_force_left_eV_per_angstrom": 0.073, "dopants": {"Dy": {"effective_coordination_number": 4.26, "oxygen_bond_angstrom": 2.187, "share_of_its_oxygens_on_Si": 0.33, "share_of_its_oxygens_on_Hf": 0.33}, "P": {"effective_coordination_number": 3.9, "oxygen_bond_angstrom": 1.535, "share_of_its_oxygens_on_Si": 0.09, "share_of_its_oxygens_on_Hf": 0.68}}, "Si_O_Si_bridges": 45, "oxygens_on_one_Si": 6, "O_O_bonds": 0}, "structure_from_the_learned_potentials": {"cell_angstrom": [10.5, 10.5, 30.0], "elements": "Si Si O O O Si O Si Si O O Si O O Si O O O O O O Si O O Si Si Si Si O O O Si O O O O Si O Si O O O O O Si O O O Si O O Si O Si O O Si O O O Si O Si O O O O O Si O Si O Hf O Hf O O O O O O O O O Hf Hf Hf Hf O O O O O O O Hf Hf Hf O O O O O Hf Hf O O O O Hf O Hf O O O Hf O Hf Hf O Hf O O Hf O O O O Hf Hf Hf O Hf O O O O O Hf O Hf O O O O O Dy O O O O O O O P O P Dy O O O O O P O P O P O P", "tags": "11010011101110000100101101000010011000100000001101111100010111110011101111111111112121212122211211222122222122221212212212121221212111212111122211111111111111111111111111", "positions_angstrom": [[8.416, 5.949, 13.043], [5.729, 7.548, 9.472], [6.332, 1.3, 5.16], [1.829, 5.879, 12.552], [5.314, 8.679, 8.368], [4.929, 1.329, 6.014], [4.626, 1.782, 11.664], [7.859, 3.985, 10.559], [1.112, 10.392, 12.129], [9.841, 3.925, 6.888], [6.248, 3.737, 10.747], [9.995, 0.623, 14.558], [0.782, 3.766, 11.338], [1.359, 10.039, 5.407], [8.41, 9.022, 7.354], [3.289, 8.158, 5.587], [5.456, 6.79, 6.384], [8.167, 5.316, 11.524], [3.045, 9.826, 7.6], [9.927, 9.384, 6.925], [4.517, 6.612, 9.986], [8.284, 3.799, 7.349], [2.567, 2.049, 10.173], [0.732, 10.498, 13.676], [10.483, 0.13, 6.052], [10.211, 7.659, 11.638], [7.74, 1.018, 5.935], [6.879, 6.454, 7.078], [4.402, 2.863, 6.094], [0.426, 1.409, 6.922], [0.426, 1.056, 11.147], [3.821, 6.833, 6.366], [3.861, 0.31, 5.324], [4.724, 4.103, 12.816], [8.583, 4.815, 14.119], [8.003, 7.577, 6.749], [0.567, 2.962, 7.314], [3.082, 6.84, 7.845], [1.004, 2.444, 10.401], [7.867, 2.301, 6.921], [8.279, 9.181, 8.946], [9.19, 0.723, 5.181], [6.716, 6.516, 8.697], [3.444, 5.372, 5.74], [4.472, 10.071, 8.373], [1.948, 3.514, 6.739], [6.77, 2.228, 12.85], [4.242, 10.467, 9.893], [2.856, 9.693, 5.97], [9.81, 6.906, 13.075], [8.637, 2.68, 11.186], [3.476, 5.802, 9.027], [6.414, 8.392, 10.661], [8.044, 1.469, 12.134], [8.104, 3.951, 8.941], [0.556, 2.949, 8.932], [3.469, 4.04, 6.69], [0.84, 8.811, 11.753], [7.447, 10.14, 6.716], [10.446, 2.053, 15.116], [5.612, 2.958, 11.999], [2.703, 0.073, 11.962], [1.264, 5.327, 11.17], [0.14, 6.437, 10.671], [3.98, 4.497, 8.195], [5.157, 0.792, 7.548], [2.301, 5.288, 9.95], [7.621, 0.25, 11.109], [3.508, 0.966, 10.901], [7.414, 4.981, 6.653], [7.781, 9.261, 10.486], [8.863, 8.423, 11.301], [7.606, 6.944, 20.465], [5.895, 4.877, 17.806], [7.403, 1.23, 20.799], [2.687, 0.375, 19.838], [9.544, 7.468, 21.046], [0.718, 5.559, 16.049], [4.356, 2.947, 19.427], [9.546, 10.09, 15.694], [5.7, 5.688, 20.52], [2.279, 1.078, 16.86], [2.444, 9.528, 24.831], [3.196, 3.788, 17.272], [2.442, 2.843, 23.306], [3.763, 2.018, 16.166], [5.942, 8.092, 23.311], [1.313, 0.438, 18.435], [4.192, 6.689, 22.825], [9.613, 4.85, 17.693], [9.444, 9.524, 24.836], [7.692, 9.211, 23.018], [2.442, 1.467, 24.778], [9.151, 2.418, 21.015], [4.276, 0.3, 14.926], [4.194, 0.178, 24.403], [4.106, 1.37, 20.707], [9.645, 3.63, 19.56], [2.443, 6.718, 24.781], [0.693, 9.211, 23.015], [0.695, 6.69, 22.824], [7.395, 2.306, 18.89], [0.692, 3.961, 23.013], [5.942, 2.844, 23.306], [7.694, 0.177, 24.404], [2.44, 4.276, 24.832], [7.691, 6.691, 22.825], [2.581, 2.799, 21.182], [4.191, 1.44, 22.822], [7.693, 5.427, 24.404], [0.695, 1.439, 22.82], [9.443, 2.843, 23.305], [7.841, 7.964, 18.848], [5.944, 4.272, 24.835], [5.779, 0.248, 20.468], [4.192, 5.427, 24.406], [7.694, 1.439, 22.821], [8.739, 9.091, 17.335], [0.693, 5.427, 24.403], [9.443, 6.714, 24.778], [2.435, 3.752, 19.451], [4.193, 3.962, 23.017], [2.376, 7.883, 21.168], [9.443, 8.093, 23.31], [4.247, 8.014, 18.849], [4.196, 9.214, 23.014], [9.443, 1.463, 24.774], [8.059, 4.918, 19.925], [2.444, 8.094, 23.308], [6.14, 4.08, 19.555], [0.694, 0.178, 24.402], [7.449, 8.28, 15.736], [4.231, 7.075, 20.683], [9.693, 7.31, 16.787], [5.942, 9.521, 24.84], [7.824, 2.426, 16.469], [9.443, 4.274, 24.833], [0.758, 2.51, 18.806], [4.448, 5.27, 16.619], [0.768, 6.541, 18.53], [0.852, 6.668, 20.635], [5.944, 1.462, 24.773], [7.693, 3.962, 23.016], [5.94, 6.713, 24.78], [7.396, 0.165, 17.639], [5.99, 8.027, 21.212], [9.417, 3.716, 15.689], [8.875, 0.877, 13.355], [2.936, 5.606, 19.995], [2.166, 9.022, 17.769], [5.514, 1.719, 17.226], [2.985, 8.581, 14.559], [4.437, 8.992, 16.596], [5.041, 3.707, 15.282], [3.982, 3.976, 14.162], [3.164, 6.882, 16.893], [7.023, 1.615, 17.452], [1.678, 6.784, 14.406], [0.548, 4.672, 20.382], [6.146, 2.702, 21.21], [5.465, 8.669, 14.287], [5.71, 6.471, 15.462], [3.376, 5.311, 14.611], [10.467, 6.118, 17.3], [7.184, 7.008, 13.507], [3.42, 8.231, 17.598], [3.047, 2.788, 14.292], [4.212, 9.307, 15.04], [10.071, 10.019, 18.513], [6.529, 7.561, 14.826]]}, "structure_after_r2SCAN": {"cell_angstrom": [10.5, 10.5, 30.0], "elements": "Si Si O O O Si O Si Si O O Si O O Si O O O O O O Si O O Si Si Si Si O O O Si O O O O Si O Si O O O O O Si O O O Si O O Si O Si O O Si O O O Si O Si O O O O O Si O Si O Hf O Hf O O O O O O O O O Hf Hf Hf Hf O O O O O O O Hf Hf Hf O O O O O Hf Hf O O O O Hf O Hf O O O Hf O Hf Hf O Hf O O Hf O O O O Hf Hf Hf O Hf O O O O O Hf O Hf O O O O O Dy O O O O O O O P O P Dy O O O O O P O P O P O P", "tags": "11010011101110000100101101000010011000100000001101111100010111110011101111111111112121212122211211222122222122221212212212121221212111212111122211111111111111111111111111", "positions_angstrom": [[8.494, 5.835, 12.987], [5.723, 7.544, 9.471], [6.332, 1.3, 5.16], [1.828, 5.854, 12.506], [5.314, 8.679, 8.368], [4.929, 1.329, 6.014], [4.658, 1.689, 11.683], [7.875, 3.92, 10.542], [1.107, 10.264, 11.978], [9.841, 3.925, 6.888], [6.27, 3.639, 10.701], [10.075, 0.438, 14.49], [0.804, 3.698, 11.35], [1.359, 10.039, 5.407], [8.41, 9.022, 7.354], [3.289, 8.158, 5.587], [5.456, 6.79, 6.384], [8.188, 5.246, 11.474], [3.045, 9.826, 7.6], [9.927, 9.384, 6.925], [4.511, 6.607, 9.984], [8.284, 3.799, 7.349], [2.592, 2.03, 10.18], [0.666, 10.221, 13.508], [10.483, 0.13, 6.052], [10.224, 7.572, 11.55], [7.74, 1.018, 5.935], [6.879, 6.454, 7.078], [4.402, 2.863, 6.094], [0.426, 1.409, 6.922], [0.432, 0.984, 11.06], [3.821, 6.833, 6.366], [3.861, 0.31, 5.324], [4.731, 4.035, 12.729], [8.724, 4.675, 14.02], [8.003, 7.577, 6.749], [0.567, 2.962, 7.314], [3.082, 6.84, 7.845], [1.018, 2.398, 10.381], [7.867, 2.301, 6.921], [8.279, 9.181, 8.946], [9.19, 0.723, 5.181], [6.716, 6.516, 8.697], [3.444, 5.372, 5.74], [4.472, 10.071, 8.373], [1.948, 3.514, 6.739], [6.801, 2.192, 12.838], [4.252, 10.447, 9.888], [2.856, 9.693, 5.97], [9.844, 6.842, 13.006], [8.664, 2.62, 11.164], [3.474, 5.798, 9.027], [6.408, 8.381, 10.662], [8.08, 1.428, 12.141], [8.104, 3.951, 8.941], [0.556, 2.949, 8.932], [3.469, 4.04, 6.69], [0.86, 8.722, 11.479], [7.447, 10.14, 6.716], [10.682, 1.798, 15.076], [5.64, 2.882, 11.963], [2.695, 0.007, 11.92], [1.264, 5.262, 11.144], [0.109, 6.316, 10.608], [3.98, 4.497, 8.195], [5.157, 0.792, 7.548], [2.309, 5.243, 9.933], [7.665, 0.192, 11.144], [3.516, 0.929, 10.905], [7.414, 4.981, 6.653], [7.792, 9.217, 10.491], [8.859, 8.334, 11.274], [7.758, 6.59, 20.297], [5.932, 4.68, 17.702], [7.573, 0.896, 20.589], [2.811, 0.074, 19.694], [9.686, 7.15, 20.878], [0.828, 5.236, 15.923], [4.496, 2.609, 19.215], [9.619, 9.876, 15.591], [5.829, 5.319, 20.411], [2.5, 0.797, 16.802], [2.604, 9.151, 24.63], [3.271, 3.551, 17.146], [2.602, 2.467, 23.105], [3.882, 1.806, 16.026], [6.102, 7.716, 23.111], [1.422, 0.165, 18.321], [4.352, 6.312, 22.625], [9.661, 4.632, 17.527], [9.604, 9.147, 24.635], [7.852, 8.834, 22.818], [2.602, 1.09, 24.577], [9.306, 2.102, 20.822], [4.38, 0.136, 14.76], [4.354, -0.199, 24.202], [4.281, 1.042, 20.507], [9.765, 3.325, 19.374], [2.603, 6.341, 24.58], [0.853, 8.834, 22.815], [0.856, 6.313, 22.624], [7.557, 2.033, 18.694], [0.852, 3.584, 22.812], [6.103, 2.467, 23.105], [7.854, -0.2, 24.203], [2.6, 3.899, 24.632], [7.851, 6.314, 22.624], [2.751, 2.47, 20.993], [4.352, 1.063, 22.621], [7.853, 5.05, 24.204], [0.855, 1.062, 22.619], [9.603, 2.466, 23.105], [8.029, 7.612, 18.674], [6.104, 3.895, 24.634], [5.95, -0.075, 20.239], [4.352, 5.051, 24.206], [7.854, 1.062, 22.62], [8.856, 8.828, 17.213], [0.854, 5.05, 24.203], [9.603, 6.337, 24.578], [2.563, 3.428, 19.274], [4.353, 3.585, 22.817], [2.537, 7.536, 20.982], [9.603, 7.716, 23.109], [4.338, 7.644, 18.612], [4.356, 8.837, 22.814], [9.603, 1.086, 24.574], [8.181, 4.593, 19.754], [2.604, 7.717, 23.108], [6.256, 3.755, 19.381], [0.854, -0.199, 24.201], [7.531, 8.038, 15.667], [4.38, 6.73, 20.489], [9.912, 7.098, 16.55], [6.102, 9.145, 24.639], [8.034, 2.138, 16.289], [9.604, 3.897, 24.632], [0.881, 2.225, 18.62], [4.487, 5.078, 16.532], [0.854, 6.274, 18.37], [0.991, 6.35, 20.462], [6.104, 1.085, 24.572], [7.854, 3.585, 22.815], [6.1, 6.336, 24.58], [7.497, -0.108, 17.461], [6.138, 7.682, 20.996], [9.59, 3.489, 15.516], [8.914, 0.892, 13.382], [3.077, 5.287, 19.762], [2.212, 8.756, 17.676], [5.688, 1.521, 16.995], [3.062, 8.444, 14.384], [4.45, 8.833, 16.461], [5.1, 3.586, 15.166], [4.007, 3.84, 14.075], [3.151, 6.703, 16.632], [7.185, 1.354, 17.253], [1.715, 6.668, 14.407], [0.671, 4.362, 20.194], [6.29, 2.35, 21.013], [5.567, 8.516, 14.204], [5.715, 6.319, 15.386], [3.361, 5.138, 14.532], [10.566, 5.857, 17.134], [7.219, 6.822, 13.445], [3.467, 7.993, 17.422], [3.123, 2.614, 14.18], [4.282, 9.149, 14.898], [10.146, 9.784, 18.414], [6.574, 7.376, 14.754]]}, "notes_on_the_results": {"known_limit": "Where our DFT code holds a lanthanide's 4f shell in the core, it uses pslibrary's PAW files with an added f projector. That projector was set by agreement with VASP, so a repeat in VASP isn't wholly independent. "}, "run_times": ["melt and quench of 2 cells with the learned potential PET-MAD, 64 runs (170 atoms): 3,767 to 6,128 s each on 4 vCPUs (AMD EPYC).", "r²SCAN relaxation in our DFT code, 128 runs (170 atoms): 126 to 942 s each on 16 vCPUs (AMD EPYC, Intel Xeon).", "HSE06 single point in our DFT code, 4 runs (170 atoms): 458 to 932 s each on 16 vCPUs (AMD EPYC, Intel Xeon)."]}